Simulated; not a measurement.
{"formula": "CaAgBi2", "space_group": "P4/mmm", "property": "Bader charges", "method": {"name": "r²SCAN+rVV10, with Bader's analysis of the density", "program": "our DFT code", "known_error": "In our tests on over 100 crystals, our DFT code's and VASP's mean charges of an element differed by 0.01 e in the median, and by about 0.3 e at most, in perchlorates, where our DFT code's match a calculation with all the electrons."}, "notes": ["A Bader charge is not an oxidation state: in a salt it's usually smaller, and in an alloy it also counts how the atoms share the space.", "Our own script averages the atoms' charges, and gives any maximum of the density on a bond between two like atoms of a non-metal or metalloid to those atoms.", "Electrons between the atoms, as in an electride, count as an atom's unless the density has a maximum there.", "The values leave out spin–orbit coupling."], "caution": "The crystal's structure or ground state is in some doubt; see the notes after the results.", "values": {"mean_charges_e": {"Ca": 1.35, "Ag": -0.24, "Bi": -0.56}, "mean_basin_volumes_Å3": {"Ca": 14.3, "Ag": 24.1, "Bi": 33.7}}, "structure": {"cell": {"a": 4.885, "c": 4.434}, "sites": [["Ca", "1a", 0, 0, 0], ["Ag", "1c", 0.5, 0.5, 0], ["Bi", "2e", 0, 0.5, 0.5]], "relaxed_in": "r²SCAN+rVV10", "starting_structure": "a calculated one from the Alexandria database"}, "ground_state": {"method": "r²SCAN+rVV10", "program": "our DFT code", "energy_above_hull_meV_per_atom": 106, "magnetic_order": "none"}, "notes_on_the_results": {"notes": ["The remaining notes are on the crystal's structure and ground state.", "Another structure of this formula, one from Alexandria in space group P4/nmm, lies 62 meV per atom below the crystal."]}, "run_times": {"this_property": ["Our DFT code, r²SCAN+rVV10 single point with Bader charges (4 atoms, 1,960 k-points): 34 s on 4 vCPUs (Intel Xeon)."]}}